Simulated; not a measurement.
{"formula": "LaPdBr", "space_group": "P-3m1", "property": "electric field gradients and quadrupole couplings", "method": {"name": "r²SCAN+rVV10", "program": "dft", "known_error": "In our tests on 74 crystals, 83 quadrupole couplings of various elements lay typically 10% from the measured ones, and within 25% four times in five, though small ones can be far off."}, "notes": ["The gradients are for atoms at rest. Vzz is the tensor's principal value of largest size. A coupling is the size of eQVzz/h, for the isotope's tabulated quadrupole moment Q (Stone, IAEA, INDC(NDS)-0833, 2021)."], "caution": "The crystal's structure or ground state is in some doubt; see the notes after the results.", "structure": {"cell": {"a": 4.351, "c": 10.701}, "sites": [["La", "2c", 0, 0, 0.1861], ["Pd", "2d", "1/3", "2/3", 0.0405], ["Br", "2d", "1/3", "2/3", 0.6403]], "relaxed_in": "r²SCAN+rVV10", "starting_structure": "a calculated one from the Alexandria database"}, "values": {"sites": {"La": {"Vzz_1e21_V_per_m2": -0.76, "asymmetry": 0.0, "isotope": "139La", "quadrupole_coupling_size_MHz": 3.79, "highest_NQR_line_MHz": 0.812}, "Pd": {"Vzz_1e21_V_per_m2": null}, "Br": {"Vzz_1e21_V_per_m2": -2.25, "asymmetry": 0.0, "Vzz_axis": "along c", "isotope": "79Br", "quadrupole_coupling_size_MHz": 16.8, "highest_NQR_line_MHz": 8.4}}}, "ground_state": {"method": "r²SCAN+rVV10", "program": "dft", "energy_above_hull_meV_per_atom": 55, "magnetic_order": "none"}, "notes_on_the_results": {"notes": ["In 10²¹ V/m², Vzz comes out as +6.04 (asymmetry 0.00) at Pd. That isn't given as a value, since it's what is left of large parts that cancel, on which our codes have disagreed.", "By Löwdin's projections, Br's p orbital along the axis of Vzz holds 1.80 electrons, and the two across it 1.79 each on average. These counts move charge from anions to cations, so they compare only between sites with like neighbours, and to about 0.03 electron. In our tests an imbalance of under 0.2 electron followed the gradient poorly.", "The remaining notes are on the crystal's structure and ground state.", "In our tests on compounds of Rh, Ir, Pd, Pt or Au with oxygen or a halogen, so narrow a gap in r²SCAN+rVV10 was typically 45 to 65% narrower than HSE06's, which may itself be too wide."]}, "run_times": {"this_property": ["r²SCAN+rVV10 single point with electric field gradients (6 atoms, 243 k-points): 7 s on 4 vCPUs (AMD EPYC).", "r²SCAN+rVV10 single point (6 atoms, 243 k-points): 22 s on 4 vCPUs (Intel Xeon).", "Together these used 1.9 vCPU-minutes."]}}